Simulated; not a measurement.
{"material": "amorphous SiO₂/largely crystalline HfO₂ with an oxide layer of 50% Cs and 50% Tl", "family": "dipole layers between amorphous silica and largely crystalline hafnia", "design": {"dopant": "Tl", "codopant": "Cs", "share": 50}, "added_cations_1e14_per_cm2": {"Cs": 3.63, "Tl": 3.63}, "method": "Learned potentials made this structure. NEP89 quenched the two films, and PET-MAD relaxed them, and then, with every mass set to 25 u, melted the middle of the stack at 5000 K, held it at 3200 K for 4.5 ps, cooled it to 1400 K in 9 ps and then to 100 K, and relaxed it. r²SCAN at 500 eV (PAW, Γ point, dipole correction) then relaxed it for up to 12 steps, towards 0.12 eV/Å. Atoms tagged 0 stayed where the potentials put them, and those tagged 2 moved as one body. The undoped stacks' and crystalline oxides' values were calculated beforehand in the DFT code, with the same PAW files. A threshold shift is the vacuum step of a blank, which is the same stack with a layer of HfO₂, less this stack's.", "check_against_measurements": "This method missed its check: for six elements, differences between mean shifts were 0.32 V off, where 0.25 was allowed and predicting no change gives 0.44. That supports a large change's direction, and not its size. The other quantities are unchecked. No measured shift was compared for Cs. No measured shift was compared for Tl.", "limits": "There is no silicon channel, gate metal or fixed charge, and the layer was put at the interface by hand. The potentials have no explicit long-range electrostatics. PET-MAD's energies favour large dipoles more than r²SCAN's do, so it probably exaggerates differences between layers. The slab's free faces can set its gap. The melt's height is fixed by an assumed volume for each oxide, which the added thickness mostly repeats.", "note": "This is one small glass. Its step scatters from glass to glass by 0.6 to 1.2 V, depending on the layer, so only the mean of many is a prediction. A state's shares are as the DFT code divides it among the atoms, and another division would give other shares.", "zero_of_the_shifts": "The blank only adds HfO₂ to HfO₂, which should shift nothing, yet its vacuum step lies 0.26 ± 0.05 V from that of the stack with no layer, for an unknown cause. So the zero of these shifts is unsure by about that much, and those from the blank were mostly more negative than the measured ones.", "threshold_shift_of_all_cells_V": {"mean": -1.722, "standard_error": 0.103, "cells": 122, "mean_from_the_stack_with_no_layer": -1.457}, "r2SCAN": {"vacuum_step_hafnia_less_silica_eV": 0.154, "slab_gap_eV": 2.726, "highest_filled_state_shares": {"O": 0.58, "Si": 0.0, "Hf": 0.03, "Tl": 0.36, "Cs": 0.03}, "lowest_empty_state_shares": {"O": 0.34, "Si": 0.02, "Hf": 0.02, "Tl": 0.51, "Cs": 0.11}, "threshold_shift_V": -1.325, "largest_force_left_eV_per_angstrom": 1.159, "dopants": {"Cs": {"effective_coordination_number": 4.42, "oxygen_bond_angstrom": 3.007, "share_of_its_oxygens_on_Si": 0.47, "share_of_its_oxygens_on_Hf": 0.53}, "Tl": {"effective_coordination_number": 2.31, "oxygen_bond_angstrom": 2.468, "share_of_its_oxygens_on_Si": 0.7, "share_of_its_oxygens_on_Hf": 0.3}}, "Si_O_Si_bridges": 47, "oxygens_on_one_Si": 3, "O_O_bonds": 0}, "structure_from_the_learned_potentials": {"cell_angstrom": [10.5, 10.5, 30.0], "elements": "O O O O O Si Si O O O O O O O Si O O Si O O O Si Si Si Si O O Si O O O Si O Si O O O O O O O Si O O O Si O Si O O Si Si O O Si O Si O O Si Si O O O Si O Si O O Si O Si Hf Hf Hf Hf Hf O O O O Hf O O Hf O Hf Hf Hf O O O O Hf O Hf O O O O O O O O O O O O O O O Hf Hf O Hf O Hf O O O Hf O Hf O O O O Hf O Hf O Hf Hf Hf O O O O O O O O O Hf Tl Cs O Tl O Cs Tl Tl O Cs O Cs", "tags": "111011110011111000011110100010110000011011011000010000010010110001100001212121212122212122111222111222212211211212212212111122111111212212212211111111111111", "positions_angstrom": [[2.754, 7.213, 12.966], [2.759, 0.178, 10.052], [2.089, 4.402, 10.147], [6.349, 4.383, 5.859], [7.013, 8.884, 9.509], [3.981, 6.032, 12.902], [3.12, 3.533, 11.098], [5.054, 6.383, 11.686], [3.03, 7.819, 6.212], [0.044, 4.913, 8.59], [10.194, 0.889, 12.866], [2.366, 8.162, 10.678], [10.402, 0.08, 10.298], [7.155, 4.724, 11.298], [2.144, 8.544, 12.232], [4.617, 9.996, 6.38], [5.6, 1.878, 5.866], [1.66, 4.864, 8.646], [2.139, 3.711, 7.614], [3.329, 4.563, 12.359], [7.572, 7.244, 11.505], [7.791, 3.275, 10.914], [2.503, 9.201, 9.447], [7.954, 4.515, 6.124], [6.471, 6.153, 10.95], [3.749, 8.804, 8.56], [10.024, 2.492, 7.545], [2.183, 3.877, 5.993], [6.814, 2.535, 9.905], [4.959, 3.397, 7.939], [0.528, 8.897, 12.417], [9.412, 2.303, 13.377], [3.728, 3.622, 5.563], [8.817, 10.15, 6.26], [9.662, 0.844, 5.528], [1.021, 2.878, 5.398], [1.15, 9.013, 8.558], [8.167, 2.509, 12.272], [6.367, 6.395, 9.349], [2.187, 6.271, 8.051], [8.505, 9.642, 11.818], [3.406, 0.631, 11.502], [5.723, 0.973, 8.338], [9.481, 8.285, 9.853], [2.838, 9.982, 12.593], [6.803, 7.678, 8.41], [1.872, 5.429, 5.584], [10.202, 9.527, 9.042], [5.679, 7.827, 7.241], [2.568, 2.121, 11.771], [5.149, 3.364, 6.311], [10.038, 2.383, 5.917], [9.385, 9.998, 7.761], [8.171, 4.303, 7.739], [5.798, 0.552, 6.756], [4.94, 0.781, 11.621], [9.48, 3.697, 8.487], [8.848, 3.365, 5.377], [0.005, 3.5, 13.227], [4.233, 8.568, 7.046], [8.1, 8.54, 10.686], [9.179, 3.396, 10.049], [7.244, 10.468, 6.376], [8.555, 5.945, 5.607], [9.135, 7.288, 6.326], [4.342, 3.014, 10.213], [5.413, 2.392, 9.135], [8.223, 7.359, 7.685], [0.26, 7.228, 6.504], [1.817, 6.752, 6.539], [8.934, 8.699, 5.525], [10.084, 10.151, 11.859], [0.965, 1.312, 24.187], [5.228, 4.805, 20.455], [3.559, 3.062, 23.102], [10.438, 8.281, 20.418], [8.807, 6.562, 23.078], [3.796, 3.087, 20.98], [2.443, 4.81, 22.806], [6.303, 6.563, 20.479], [7.688, 4.813, 22.794], [2.515, 3.086, 19.407], [4.93, 3.066, 24.575], [7.372, 10.056, 24.612], [6.224, 1.31, 24.198], [9.053, 10.069, 20.958], [3.56, 6.564, 23.099], [7.762, 3.025, 19.425], [8.805, 10.062, 23.078], [2.116, 3.059, 24.623], [9.053, 4.709, 18.956], [1.096, 6.535, 20.818], [3.865, 8.173, 18.929], [6.224, 4.812, 24.195], [10.174, 3.061, 24.554], [0.969, 4.809, 24.188], [2.691, 10.025, 17.12], [7.62, 6.384, 17.007], [1.353, 8.168, 18.896], [4.969, 1.318, 22.616], [4.97, 8.312, 22.615], [7.373, 6.562, 24.609], [2.115, 6.562, 24.615], [6.566, 8.491, 18.841], [7.689, 8.311, 22.791], [10.216, 1.315, 22.597], [6.322, 3.028, 20.839], [9.056, 3.05, 20.966], [10.217, 8.316, 22.599], [6.567, 4.605, 18.892], [3.822, 10.055, 20.843], [6.226, 8.309, 24.193], [7.751, 6.591, 18.934], [7.372, 3.063, 24.611], [0.968, 8.313, 24.186], [3.817, 6.551, 20.971], [3.558, 10.065, 23.098], [4.928, 10.065, 24.57], [8.856, 2.073, 14.831], [2.114, 10.062, 24.619], [2.55, 10.123, 19.065], [9.072, 6.56, 20.84], [5.171, 1.297, 20.484], [6.6, 1.311, 18.926], [10.175, 6.563, 24.553], [4.929, 6.563, 24.575], [1.06, 3.087, 20.783], [5.213, 8.32, 20.438], [1.032, 10.062, 20.546], [2.516, 6.546, 19.405], [3.817, 4.794, 18.969], [10.397, 4.848, 20.462], [8.806, 3.062, 23.079], [10.474, 1.306, 20.44], [2.441, 1.314, 22.804], [10.217, 4.81, 22.601], [9.076, 1.299, 18.957], [2.444, 8.315, 22.805], [4.967, 4.816, 22.616], [1.341, 1.441, 18.859], [10.173, 10.068, 24.552], [7.688, 1.311, 22.8], [9.061, 8.404, 18.918], [7.765, 10.081, 19.397], [10.461, 5.482, 11.792], [5.294, 3.971, 16.387], [6.344, 10.073, 20.816], [6.88, 7.225, 15.009], [3.825, 1.453, 18.995], [10.426, 10.307, 16.372], [2.028, 2.586, 14.161], [4.422, 8.786, 16.556], [1.338, 4.832, 18.885], [6.489, 0.368, 13.811], [4.647, 5.877, 14.316], [9.946, 4.662, 16.237]]}, "structure_after_r2SCAN": {"cell_angstrom": [10.5, 10.5, 30.0], "elements": "O O O O O Si Si O O O O O O O Si O O Si O O O Si Si Si Si O O Si O O O Si O Si O O O O O O O Si O O O Si O Si O O Si Si O O Si O Si O O Si Si O O O Si O Si O O Si O Si Hf Hf Hf Hf Hf O O O O Hf O O Hf O Hf Hf Hf O O O O Hf O Hf O O O O O O O O O O O O O O O Hf Hf O Hf O Hf O O O Hf O Hf O O O O Hf O Hf O Hf Hf Hf O O O O O O O O O Hf Tl Cs O Tl O Cs Tl Tl O Cs O Cs", "tags": "111011110011111000011110100010110000011011011000010000010010110001100001212121212122212122111222111222212211211212212212111122111111212212212211111111111111", "positions_angstrom": [[2.982, 7.617, 13.004], [2.54, 0.346, 9.798], [2.054, 4.558, 10.174], [6.349, 4.383, 5.859], [7.062, 8.878, 9.526], [4.048, 6.296, 12.914], [3.228, 3.902, 11.105], [5.119, 6.533, 11.686], [3.03, 7.819, 6.212], [0.044, 4.913, 8.59], [10.142, 1.042, 12.794], [2.451, 8.34, 10.673], [10.358, 0.128, 10.254], [7.204, 4.767, 11.313], [2.358, 8.865, 12.184], [4.617, 9.996, 6.38], [5.6, 1.878, 5.866], [1.66, 4.864, 8.646], [2.139, 3.711, 7.614], [3.259, 4.903, 12.397], [7.637, 7.242, 11.502], [7.759, 3.31, 10.85], [2.493, 9.279, 9.374], [7.954, 4.515, 6.124], [6.504, 6.177, 10.948], [3.749, 8.804, 8.56], [10.024, 2.492, 7.545], [2.183, 3.877, 5.993], [6.82, 2.618, 9.811], [4.959, 3.397, 7.939], [0.776, 9.24, 12.446], [9.152, 2.303, 13.358], [3.728, 3.622, 5.563], [8.817, 10.15, 6.26], [9.662, 0.844, 5.528], [1.021, 2.878, 5.398], [1.15, 9.013, 8.558], [7.996, 2.458, 12.188], [6.38, 6.408, 9.35], [2.187, 6.271, 8.051], [8.596, 9.612, 11.84], [3.341, 0.975, 11.06], [5.723, 0.973, 8.338], [9.542, 8.268, 9.862], [3.192, 10.32, 12.268], [6.803, 7.678, 8.41], [1.872, 5.429, 5.584], [10.202, 9.527, 9.042], [5.679, 7.827, 7.241], [2.68, 2.394, 11.624], [5.149, 3.364, 6.311], [10.038, 2.383, 5.917], [9.385, 9.998, 7.761], [8.171, 4.303, 7.739], [5.798, 0.552, 6.756], [4.842, 1.291, 10.598], [9.48, 3.697, 8.487], [8.848, 3.365, 5.377], [-0.308, 3.546, 13.338], [4.233, 8.568, 7.046], [8.166, 8.523, 10.69], [9.184, 3.406, 10.054], [7.244, 10.468, 6.376], [8.555, 5.945, 5.607], [9.135, 7.288, 6.326], [4.518, 3.631, 10.259], [5.325, 2.357, 9.279], [8.223, 7.359, 7.685], [0.26, 7.228, 6.504], [1.817, 6.752, 6.539], [8.934, 8.699, 5.525], [10.121, 10.261, 11.835], [-0.187, 0.712, 24.168], [4.077, 4.211, 20.452], [2.408, 2.462, 23.084], [9.297, 7.696, 20.411], [7.656, 5.962, 23.06], [2.661, 2.496, 20.949], [1.291, 4.211, 22.788], [5.158, 5.975, 20.514], [6.536, 4.213, 22.776], [1.384, 2.483, 19.385], [3.778, 2.466, 24.557], [6.22, 9.456, 24.594], [5.072, 0.71, 24.18], [7.915, 9.48, 20.94], [2.408, 5.964, 23.081], [6.617, 2.427, 19.403], [7.654, 9.462, 23.059], [0.965, 2.46, 24.605], [7.932, 4.1, 18.928], [-0.052, 5.936, 20.792], [2.73, 7.59, 18.899], [5.073, 4.212, 24.177], [9.023, 2.462, 24.535], [-0.183, 4.209, 24.17], [1.546, 9.449, 17.108], [6.532, 5.859, 17.051], [0.212, 7.591, 18.895], [3.818, 0.718, 22.598], [3.818, 7.712, 22.597], [6.222, 5.962, 24.591], [0.963, 5.962, 24.597], [5.428, 7.882, 18.848], [6.537, 7.711, 22.773], [9.065, 0.715, 22.579], [5.183, 2.432, 20.807], [7.92, 2.449, 20.935], [9.066, 7.716, 22.58], [5.45, 4.058, 18.908], [2.67, 9.45, 20.82], [5.074, 7.709, 24.175], [6.622, 5.992, 19.026], [6.221, 2.463, 24.593], [-0.183, 7.713, 24.168], [2.672, 5.959, 20.947], [2.406, 9.465, 23.08], [3.777, 9.465, 24.552], [8.504, 1.903, 14.718], [0.962, 9.463, 24.601], [1.392, 9.503, 19.08], [7.922, 5.954, 20.805], [4.027, 0.701, 20.466], [5.451, 0.704, 18.906], [9.024, 5.963, 24.535], [3.777, 5.964, 24.557], [-0.067, 2.492, 20.757], [4.062, 7.729, 20.436], [-0.113, 9.476, 20.534], [1.377, 5.958, 19.397], [2.69, 4.215, 18.938], [9.27, 4.236, 20.444], [7.654, 2.463, 23.06], [9.325, 0.719, 20.427], [1.29, 0.714, 22.785], [9.065, 4.21, 22.582], [7.93, 0.696, 18.935], [1.292, 7.716, 22.787], [3.816, 4.217, 22.597], [0.188, 0.844, 18.839], [9.021, 9.468, 24.534], [6.536, 0.711, 22.782], [7.925, 7.818, 18.921], [6.619, 9.481, 19.4], [10.408, 5.506, 11.892], [4.344, 4.119, 16.372], [5.196, 9.48, 20.809], [6.401, 7.44, 15.5], [2.678, 0.837, 18.983], [9.361, 10.085, 16.437], [1.666, 2.4, 14.082], [3.505, 8.587, 16.658], [0.209, 4.241, 18.86], [6.147, 0.39, 13.424], [4.698, 6.106, 14.322], [9.053, 4.484, 16.326]]}, "run_times": ["melt and quench of 2 cells with the learned potential PET-MAD, 64 runs (156 atoms): 1,880 to 4,487 s each on 4 vCPUs (AMD EPYC, Intel Xeon).", "r²SCAN relaxation, 124 runs (156 atoms): 123 to 1,184 s each on 16 vCPUs (AMD EPYC, Intel Xeon).", "HSE06 single point, 4 runs (156 atoms): 455 to 1,571 s each on 16 vCPUs (AMD EPYC, Intel Xeon)."]}